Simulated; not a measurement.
{"formula": "Fe2GaAl", "space_group": "P4/mmm", "property": "relaxed structure and formation energy", "method": {"name": "r²SCAN", "program": "dft", "known_error": "On magnetic metals in our tests, it missed measured formation enthalpies by 0.08 eV per atom and volumes by 2% on average. Its competing phases and elements may have used any of our builds. Put on one zero, their energies agreed within 0.13 meV per atom in nine of ten, but about one magnetic run in fifty ended in another state."}, "notes": ["A learned potential took the relaxation's first steps, and DFT finished it. No distortion of lower symmetry was looked for, except any that an order of spins or orbitals brings, so the crystal may be unstable against one.", "The hull is built from a list of measured and predicted phases of these elements, in the same method. Most of those were relaxed by a learned potential and then loosely by DFT, which in a few left the potential's cell as it was.", "In our tests the cohesive energies of 22 transition metals missed by 0.4 eV per atom on average, and a compound carries its elements' errors in proportion.", "The states at the Fermi level are averaged over about 0.1 eV.", "A label such as Ga1 counts that element's sites, in the structure's order.", "The formation energy is relative to ferromagnetic bcc Fe, α-Ga and fcc Al.", "r²SCAN puts the magnetic metals Cr, Fe and Co too low in energy beside many of their compounds, so one that has been made can seem unstable, most of all where that element is among its competing phases. In our tests, the formation energies of CoSb, Co₂P, Zr₂Co, HfCo₂, FeGe, FeSi and Cr₃Si lay about 0.1 to 0.2 eV per atom above measured ones, but those of Pt's alloys with Cr or Fe (CrPt₃, FePt, FePt₃ and Fe₃Pt) lay about as far below.", "r²SCAN can give a metal moments that are too large, or that the real one lacks, and can choose the wrong order."], "structure": {"cell": {"a": 5.226, "c": 7.5}, "sites": [["Fe", "8r", 0.2512, 0.2512, 0.2496], ["Ga", "1a", 0, 0, 0], ["Ga", "1b", 0, 0, 0.5], ["Ga", "2e", 0, 0.5, 0.5], ["Al", "1c", 0.5, 0.5, 0], ["Al", "1d", 0.5, 0.5, 0.5], ["Al", "2f", 0, 0.5, 0]], "relaxed_in": "r²SCAN", "before_relaxation": {"source": "a calculated one from the Open Quantum Materials Database", "space_group": "Pm-3m", "cell": {"a": 5.759}, "sites": [["Fe", "8g", 0.2495, 0.2495, 0.2495], ["Ga", "1a", 0, 0, 0], ["Ga", "3d", 0.5, 0, 0], ["Al", "1b", 0.5, 0.5, 0.5], ["Al", "3c", 0, 0.5, 0.5]]}}, "values": {"formation_energy_eV_per_atom": -0.185, "energy_above_hull_meV_per_atom": 5, "cohesive_energy_eV_per_atom": 4.13, "band_gap_eV": 0.0, "states_at_fermi_level_per_eV_per_atom": 0.2, "unenhanced_sommerfeld_coefficient_mJ_per_K2_per_mol_of_atoms": 0.48, "density_g_per_cm3": 6.76, "volume_Å3_per_atom": 12.8, "magnetic_order": "antiferromagnetic", "kind_of_order_is_decided_in_this_method": true, "net_moment_μB_per_formula_unit": 0.0, "dimensions_of_bonding": 3, "is_polar": false, "nearest_neighbours_Å": {"Fe–Fe": 2.6, "Al–Al": 2.61, "Ga–Al": 2.61, "Ga–Ga": 2.61}, "neighbours": {"Fe": "4 Fe (2 at 2.60 and 2 at 2.63 Å), 4 Al (1 at 2.62 and 3 at 2.63 Å) and 4 Ga (2 at 2.63 and 2 at 2.64 Å) [cuboctahedron]", "Ga1": "4 Al at 2.61 Å and 8 Fe at 2.64 Å [cuboctahedron]", "Ga2": "4 Ga at 2.61 Å and 8 Fe at 2.64 Å [cuboctahedron]", "Ga3": "2 Ga at 2.61 Å, 2 Al at 2.61 Å and 8 Fe at 2.63 Å [cuboctahedron]", "Al1": "4 Al at 2.61 Å and 8 Fe at 2.62 Å [cuboctahedron]", "Al2": "4 Ga at 2.61 Å and 8 Fe at 2.63 Å [cuboctahedron]", "Al3": "2 Ga at 2.61 Å, 2 Al at 2.61 Å and 8 Fe at 2.63 Å [cuboctahedron]"}, "lowest_mixture_of_other_formulas": [{"formula": "Fe2Al", "space_group": "P-3m1", "share_of_atoms": 0.429, "formation_energy_eV_per_atom": -0.227, "structure_is_from": "Alexandria"}, {"formula": "FeGa3", "space_group": "P4_2/mnm", "share_of_atoms": 0.286, "formation_energy_eV_per_atom": -0.103, "structure_is_from": "the Materials Project"}, {"formula": "Fe4GaAl3", "space_group": "Pmmm", "share_of_atoms": 0.286, "formation_energy_eV_per_atom": -0.222, "structure_is_from": "Alexandria"}], "energy_above_that_mixture_meV_per_atom": 5}, "notes_on_the_results": {"notes": ["The crystal's relaxation began in space group Pm-3m with 16 atoms in the primitive cell, and didn't keep that symmetry.", "It has no gap, as the valence and conduction bands overlap, by at least 0.48 eV."]}, "run_times": {"relaxation_and_ground_state": ["The learned potential PET-OMat, first guess at the structure, which DFT may not use (16 atoms): 7 s on 4 vCPUs (Intel Xeon).", "r²SCAN single point, 45 runs: from 6 s (16 atoms, 256 k-points, light settings) to 6.9 min (32 atoms, 128 k-points, spin-polarised, light settings) on 4 vCPUs, summing to 72 min.", "r²SCAN single point, 29 runs (spin-polarised): from 8 s (32 atoms, 128 k-points, light settings) to 81 s (32 atoms, 210 k-points) on 16 vCPUs, summing to 10 min.", "r²SCAN single point, 6 runs (32 atoms, spin-polarised): from 3 s to 4 s (both of those: 128 k-points, light settings) on one H100 GPU, summing to 23 s.", "r²SCAN relaxation, 6 runs (16 atoms, spin-polarised): from 26 s (256 k-points, 5 steps) to 2.0 min (200 k-points, 6 steps) on 4 vCPUs, summing to 8.1 min.", "r²SCAN relaxation, 8 runs (spin-polarised): from 13 s (16 atoms, 180 k-points, 5 steps) to 3.1 min (16 atoms, 256 k-points, 12 steps) on 16 vCPUs, summing to 9.1 min.", "r²SCAN relaxation, 3 runs (spin-polarised): from 5 s (16 atoms, 256 k-points, 8 steps) to 7 s (32 atoms, 96 k-points, 6 steps) on one H100 GPU, summing to 17 s.", "r²SCAN single point (16 atoms, 256 k-points, spin-polarised, light settings): 77 s on 4 vCPUs (AMD EPYC 9R45).", "r²SCAN single point with band energies, 3 runs (16 atoms, 420 k-points, spin-polarised): from 2.1 min (bands at 10 k-points) to 5.6 min (bands at 17 k-points) on 4 vCPUs (Intel Xeon), summing to 12 min.", "r²SCAN single point with band energies (16 atoms, 420 k-points, bands at 344 k-points, spin-polarised): 1.8 min on 16 vCPUs (Intel Xeon).", "Together these used 12 vCPU-hours and 40 s of an H100."]}}